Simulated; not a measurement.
{"formula": "CsSn2(AsO4)3", "space_group": "R-3c", "property": "large polarons", "method": {"name": "r²SCAN, by Fröhlich's model and Feynman's solution of it, from the band masses, the Born charges and the vibrations at Γ", "program": "dft", "known_error": "In our tests on six simple semiconductors and halides, the electrons' coupling lay within 20% of the value that follows from measurements in five (listed by Devreese, arXiv:cond-mat/0004497) and was half of it in CuCl (whose measured phonon we took from memory), and holes, edges of d or f bands and compounds of Pb, Bi or Po weren't tested."}, "notes": ["Spin–orbit coupling is left out. Where an edge is made of the levels of Sn or As, other than s levels, it can change that carrier's mass severalfold, and the other values change with the mass.", "Masses are in electron masses, at the polar phonons' energy from each band edge, and α is the Fröhlich coupling. The model leaves out short-range forces, which can trap a carrier whatever its α.", "The remaining notes are on the crystal's structure and ground state.", "The gap in r²SCAN is typically 20 to 30% too narrow, by our tests."], "caution": "Some of these results are doubtful; see the notes after them.", "values": {"electron_frohlich_coupling": null, "electron_polaron_binding_meV": null, "electron_polaron_mass_m_e": null, "hole_frohlich_coupling": null, "hole_polaron_binding_meV": null, "hole_polaron_mass_m_e": null, "mean_longitudinal_polar_phonon_meV": null}, "structure": {"cell": {"a": 8.7, "c": 25.483}, "sites": [["Cs", "6b", 0, 0, 0], ["Sn", "12c", 0, 0, 0.153], ["As", "18e", 0.2766, 0, 0.25], ["O", "36f", 0.0355, 0.1967, 0.8974], ["O", "36f", 0.0856, 0.2199, 0.1991]], "relaxed_in": "r²SCAN", "starting_structure": "a calculated one from the Materials Cloud three-dimensional crystals database, as copied in the data set Massive Atomic Diversity"}, "ground_state": {"method": "r²SCAN", "program": "dft", "energy_above_hull_meV_per_atom": 0, "magnetic_order": "none"}, "notes_on_the_results": {"notes": ["A vibration at Γ is imaginary, at 74i cm⁻¹, so the crystal would distort. That vibration's kinetic energy is 95% O.", "ε∞ is 3.06. What follows is for the undistorted crystal, and leaves out any vibration that stays imaginary with the long wave's own field. By the others, 1/ε∞ − 1/ε₀, as a mean over directions, is 0.194. The longitudinal polar modes that screen most lie between 27 and 121 meV. One mean stands for them only roughly. Of all this, only ε∞ counts as a value.", "Electrons, at Γ: the conductivity mass is 0.34, and α uses ⟨√m⟩² = 0.34. Summed over the polar modes, α is 1.89, and with a mean phonon of 55 meV the length √(ħ/2mω) is 14.1 Å. The polaron is bound by 107 meV, and its mass is 0.49. None of these numbers for the electrons counts as a value, since the crystal would distort.", "Holes, at Γ: the conductivity mass is 7.5, and α uses ⟨√m⟩² = 9.3. Summed over the polar modes, α is 9.77, and with a mean phonon of 56 meV the length √(ħ/2mω) is 2.7 Å. The polaron is bound by 723 meV, and its mass is 1800. With the band's anisotropy, the coupling is taken to add to the polaron's mass as α = 11.58 would in a round band. By direction and band, the masses run from about 4.7 to 15 or more, so one mass stands for them only roughly. The polaron's binding and mass are unsure, since so strongly coupled a carrier may well trap itself and hop, which a large polaron's model doesn't describe. None of these numbers for the holes counts as a value, since the crystal would distort."]}, "run_times": {"this_property": ["r²SCAN DFPT Γ-point phonons, permittivity and Born charges with their ground state (36 atoms, 25 k-points, further k-points of its own for the field's response): 7 s on one H100 GPU.", "r²SCAN single point with band energies (36 atoms, 25 k-points, bands at 56 k-points): 39 s on 16 vCPUs (Intel Xeon).", "Together these used 10 vCPU-minutes and 7 s of an H100."]}}